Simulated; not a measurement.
{"formula": "Mg5InAl", "space_group": "P4/mmm", "property": "relaxed structure and formation energy", "method": {"name": "r²SCAN", "program": "dft", "known_error": "On alloys and other crystals with few anions or none in our tests, it missed measured formation enthalpies by 0.05 eV per atom and volumes by 1.5% on average. Its competing phases and elements may have used any of our builds. Put on one zero, their energies agreed within 0.13 meV per atom in nine of ten, but about one magnetic run in fifty ended in another state."}, "notes": ["A learned potential took the relaxation's first steps, and DFT finished it. No distortion of lower symmetry was looked for, except any that an order of spins or orbitals brings, so the crystal may be unstable against one.", "The hull is built from a list of measured and predicted phases of these elements, in the same method. Most of those were relaxed by a learned potential and then loosely by DFT, which in a few left the potential's cell as it was.", "The states at the Fermi level are averaged over about 0.1 eV.", "A label such as Mg1 counts that element's sites, in the structure's order.", "The formation energy is relative to hcp Mg, tetragonal In and fcc Al.", "Our list of phases has no other structure of this formula, so none was compared."], "values": {"formation_energy_eV_per_atom": 0.026, "energy_above_hull_meV_per_atom": 96, "cohesive_energy_eV_per_atom": 2.05, "band_gap_eV": 0.0, "states_at_fermi_level_per_eV_per_atom": 0.32, "unenhanced_sommerfeld_coefficient_mJ_per_K2_per_mol_of_atoms": 0.76, "density_g_per_cm3": 2.69, "volume_Å3_per_atom": 23.19, "magnetic_order": "none", "dimensions_of_bonding": 3, "is_polar": false, "nearest_neighbours_Å": {"Mg–Al": 2.83, "Mg–In": 3.17, "Mg–Mg": 3.17}, "neighbours": {"Mg1": "8 Mg at 3.17 Å and 4 In at 3.27 Å [cuboctahedron]", "Mg2": "2 Al at 2.83 Å (110° apart), 7 Mg (2 at 3.17, 1 at 3.25 and 4 at 3.27 Å) and 2 In at 3.17 Å", "In": "12 Mg (8 at 3.17 and 4 at 3.27 Å) [cuboctahedron]", "Al": "8 Mg at 2.83 Å [cube]"}, "shortest_distances_of_other_pairs_Å": {"In–Al": 3.79}, "lowest_mixture_of_other_formulas": [{"formula": "Mg3In", "space_group": "Pm-3m", "share_of_atoms": 0.571, "formation_energy_eV_per_atom": -0.111, "structure_is_from": "the Materials Project"}, {"formula": "Mg3Al2", "space_group": "P4_132", "share_of_atoms": 0.357, "formation_energy_eV_per_atom": -0.018, "structure_is_from": "OQMD"}, {"formula": "Mg", "share_of_atoms": 0.071}], "energy_above_that_mixture_meV_per_atom": 96}, "structure": {"cell": {"a": 4.628, "c": 7.578}, "sites": [["Mg", "1a", 0, 0, 0], ["Mg", "4i", 0, 0.5, 0.2855], ["In", "1c", 0.5, 0.5, 0], ["Al", "1d", 0.5, 0.5, 0.5]], "relaxed_in": "r²SCAN", "before_relaxation": {"source": "a calculated one from the Alexandria database", "space_group": "P4/mmm", "cell": {"a": 4.654, "c": 7.653}, "sites": [["Mg", "1a", 0, 0, 0], ["Mg", "4i", 0, 0.5, 0.2863], ["In", "1c", 0.5, 0.5, 0], ["Al", "1d", 0.5, 0.5, 0.5]]}}, "notes_on_the_results": {"notes": ["No moments survive from a start with parallel spins."]}, "run_times": {"relaxation_and_ground_state": ["The learned potential PET-MAD, first guess at the structure, which DFT may not use (7 atoms): 9 s on 4 vCPUs (AMD EPYC).", "r²SCAN single point, 4 runs (7 atoms): from 7 s (192 k-points, light settings) to 19 s (75 k-points, spin-polarised) on 4 vCPUs (Intel Xeon), summing to 55 s.", "r²SCAN relaxation (7 atoms, 256 k-points, 5 steps): 21 s on 4 vCPUs (Intel Xeon).", "r²SCAN relaxation (7 atoms, 576 k-points, 4 steps): 13 s on 16 vCPUs (Intel Xeon).", "r²SCAN single point with band energies (7 atoms, 294 k-points, bands at 138 k-points): 19 s on 4 vCPUs (Intel Xeon).", "Together these used 10 vCPU-minutes."]}}